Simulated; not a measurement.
{"formula": "PuRuB4", "space_group": "Pbam", "property": "electric field gradients and quadrupole couplings", "method": {"name": "r²SCAN", "program": "dft", "known_error": "In our tests on 74 crystals, none a known magnet or with a U, 83 quadrupole couplings lay typically 10% from the measured ones, but small ones can be far off, and in four salts with nearly degenerate d orbitals Fe's Mössbauer splittings were mostly 1.6 to 3 times too large."}, "notes": ["The gradients are for atoms at rest. Vzz is the tensor's principal value of largest size. A coupling is the size of eQVzz/h, for the isotope's tabulated quadrupole moment Q (Stone, IAEA, INDC(NDS)-0833, 2021). A site's number counts its element's sites in the structure's order.", "Spin–orbit coupling is left out, which can move the gradients at and beside Pu. In our tests it moved some heavy elements' by next to nothing, and Bi's in Bi₂Se₃ by over half.", "The gradients are those of the magnetic state, whose order, uneven filling of the orbitals or slight distortion can give a site a gradient or an asymmetry that the structure's symmetry forbids. Where it makes a site's atoms differ, the largest is given. An NQR line leaves out the hyperfine field of that order, which would split it.", "The remaining notes are on the crystal's structure and ground state.", "A partly filled 5f shell has several states in r²SCAN, and a calculation can end in one that is up to 0.1 eV per atom above the lowest, with another gap and another ranking of the magnetic orders. In our tests, r²SCAN's volumes for metals with moments on plutonium ran from 6% too small to 10% too large.", "The ground state's moments on plutonium are the spins alone, without the orbital moments that spin–orbit coupling brings. The real moments on plutonium, and their order, may be quite different, and in many such metals they vanish.", "DFT can miss strong correlation in the 5f bands of plutonium, so the real states at the Fermi level may be quite different.", "r²SCAN can give a metal moments that are too large, or that the real one lacks, and can choose the wrong order."], "caution": "Some of these results are doubtful; see the notes after them.", "values": {"sites": {"Pu": {"Vzz_1e21_V_per_m2": null}, "Ru": {"Vzz_1e21_V_per_m2": 3.42, "asymmetry": 0.81, "isotope": "101Ru", "quadrupole_coupling_size_MHz": 38.0, "highest_NQR_line_MHz": 10.4}, "B1": {"Vzz_1e21_V_per_m2": -0.48, "asymmetry": 0.36, "Vzz_axis": "at 23° to its shortest bond (to B)", "isotope": "11B", "quadrupole_coupling_size_MHz": 0.473, "highest_NQR_line_MHz": 0.241}, "B2": {"Vzz_1e21_V_per_m2": 0.8, "asymmetry": 0.56, "Vzz_axis": "along c", "isotope": "11B", "quadrupole_coupling_size_MHz": 0.783, "highest_NQR_line_MHz": 0.412}, "B3": {"Vzz_1e21_V_per_m2": -0.51, "asymmetry": 0.68, "Vzz_axis": "at 23° to its shortest bond (to B)", "isotope": "11B", "quadrupole_coupling_size_MHz": 0.501, "highest_NQR_line_MHz": 0.269}, "B4": {"Vzz_1e21_V_per_m2": -0.34, "asymmetry": 0.8, "Vzz_axis": "towards a neighbouring B", "isotope": "11B", "quadrupole_coupling_size_MHz": 0.338, "highest_NQR_line_MHz": 0.186}}}, "structure": {"cell": {"a": 5.989, "b": 11.602, "c": 3.542}, "sites": [["Pu", "4g", 0.1273, 0.1498, 0], ["Ru", "4g", 0.1358, 0.4078, 0], ["B", "4h", 0.0257, 0.6913, 0.5], ["B", "4h", 0.113, 0.5466, 0.5], ["B", "4h", 0.1367, 0.9687, 0.5], ["B", "4h", 0.2129, 0.8144, 0.5]], "relaxed_in": "r²SCAN", "starting_structure": "a calculated one from the Materials Project"}, "ground_state": {"method": "r²SCAN", "program": "dft", "energy_above_hull_meV_per_atom": 5, "magnetic_order": "antiferromagnetic"}, "notes_on_the_results": {"notes": ["In 10²¹ V/m², Vzz comes out as −6.26 (asymmetry 0.82) at Pu. That isn't given as a value, since the f shell may be partly filled, and this calculation can't be relied on for which of its orbitals are filled.", "By Löwdin's projections, B1's p orbital along the axis of Vzz holds 0.83 electrons, and the two across it 0.80 each on average; B2's p orbital along the axis of Vzz holds 0.83 electrons, and the two across it 0.84 each on average; B3's p orbital along the axis of Vzz holds 0.84 electrons, and the two across it 0.81 each on average. These counts move charge from anions to cations, so they compare only between sites with like neighbours, and to about 0.03 electron. In our tests an imbalance of under 0.2 electron followed the gradient poorly.", "At Ru, a coarser mesh of k-points may change the gradient by up to a quarter, or by 0.04 × 10²¹ V/m² where it is small.", "Where the asymmetry is near 1, Vzz's sign and axis say little.", "The remaining notes are on the crystal's structure and ground state.", "The crystal lies 5 meV per atom above another structure of this formula, one from the Materials Project in space group Cmmm."]}, "run_times": {"this_property": ["r²SCAN single point with electric field gradients, 2 runs (48 atoms, spin-polarised): 74 s (108 k-points) and 1.9 min (216 k-points) on 16 vCPUs (AMD EPYC).", "r²SCAN single point (48 atoms, 180 k-points, spin-polarised): 2.0 min on 16 vCPUs (AMD EPYC).", "Together these used 82 vCPU-minutes."]}}